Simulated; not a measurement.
{"formula": "Ti4Ni3Rh", "space_group": "R-3m", "property": "plasma frequency and Fermi velocity", "method": {"name": "r²SCAN", "program": "The DFT code and BoltzTraP2 26.3.1", "known_error": "In our tests on 28 metals, its plasma frequencies missed the measured ones by 13% in the median and were mostly too high, most of all in the magnets Fe and FeSn, at 1.7 and 2.6 times the measured."}, "notes": ["BoltzTraP2 interpolated the bands from 4336 irreducible k-points. The sums over the Fermi surface are at 300 K, without spin–orbit coupling. The plasma frequency is Drude's, unscreened. All electrons are taken to have one mean free path λ, which isn't calculated. Correlations that make electrons heavier are left out.", "These are the figures of the magnetic order that is given, and can change much with that order.", "The remaining notes are on the crystal's structure and ground state.", "r²SCAN can give a metal moments that are too large, or that the real one lacks, and can choose the wrong order."], "caution": "The crystal's structure or ground state is in some doubt; see the notes after the results.", "values": {"plasma_frequency_eV": 3.44, "rms_fermi_velocity_1e5_m_per_s": 2.38, "resistivity_times_mean_free_path_1e-16_ohm_m2": 10.9, "lowest_plasma_frequency_eV": 3.4, "highest_plasma_frequency_eV": 3.45, "resistivity_times_mean_free_path_along_best_axis_1e-16_ohm_m2": 10.7, "resistivity_times_mean_free_path_along_worst_axis_1e-16_ohm_m2": 11.5, "spin_polarisation_of_current_percent": 0}, "structure": {"cell": {"a": 4.256, "c": 21.025}, "sites": [["Ti", "6c", 0, 0, 0.1198], ["Ti", "6c", 0, 0, 0.3698], ["Ni", "3a", 0, 0, 0], ["Ni", "6c", 0, 0, 0.2408], ["Rh", "3b", 0, 0, 0.5]], "relaxed_in": "r²SCAN", "starting_structure": "a calculated one from the Alexandria database"}, "ground_state": {"method": "r²SCAN", "program": "dft", "energy_above_hull_meV_per_atom": 64, "magnetic_order": "ferromagnetic", "kind_of_order_is_decided_in_this_method": false}, "notes_on_the_results": {"notes": ["The plasma frequency is 3.45 eV in the ab plane and 3.40 along c, with a root mean square of 3.44.", "The resistivity times λ is 10.7 × 10⁻¹⁶ Ω m² in the ab plane and 11.5 along c, with a harmonic mean of 10.9.", "The mean plasma frequency is 2.44 eV for the majority spin and 2.42 eV for the minority spin, which add in squares. In these sums the two spins have 0.75 and 0.34 states per eV and atom, with root-mean-square velocities of 2.03 and 3.01 × 10⁵ m/s. With one relaxation time, the current's spin polarisation is 0%.", "The remaining notes are on the crystal's structure and ground state.", "The magnetic order is undecided, since the lowest states are too close to rank with confidence."]}, "run_times": {"this_property": ["r²SCAN single point with band energies, 17 runs (8 atoms, 864 k-points, spin-polarised): from 19 s (bands at 98 k-points) to 36 s (bands at 505 k-points) on 16 vCPUs (AMD EPYC), summing to 7.7 min.", "BoltzTraP2, band interpolation and Boltzmann transport, 4 runs (8 atoms, 15 bands): from 6 s (98 irreducible k-points) to 16 s (1,513 irreducible k-points) on 4 vCPUs (AMD EPYC), summing to 35 s.", "BoltzTraP2, band interpolation and Boltzmann transport (8 atoms, 15 bands, 4,336 irreducible k-points): 1.9 min on 32 vCPUs (AMD EPYC).", "Together these used 3.1 vCPU-hours."]}}